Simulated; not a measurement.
{"material": "amorphous Si₅₈Ge₃₀Zr₁₂ oxide", "family": "silicate glasses and oxynitrides", "design": {"base": "Si", "second": "Ge", "second_percent": 30, "third": "Zr", "third_percent": 12, "fourth": null, "fourth_percent": 0, "nitrogen": 0}, "nominal_atomic_percent": {"Ge": 10.0, "O": 66.67, "Si": 19.33, "Zr": 4.0}, "method": "One cell of this glass, which learned potentials quenched from the melt and DFT then relaxed. One cell's values scatter about the glass's. Springs kept the hot anions from pairing. So fast a quench leaves more disorder than a real glass has, and the composition may really crystallise or unmix. VASP then calculated the cells in r²SCAN+rVV10 at one k-point, without spin. A cell counts as relaxed if no force is over 0.15 eV/Å. A learned potential proposes how the ions follow a strain or a field, and directions in which it slides are pinned. That can leave one cell's modulus a fifth too high. The moduli are Voigt's averages, an upper bound. Neighbours are counted within 1.32 times the cation's usual distance to its three nearest anions, and their means are over the cations. The mean bond length averages each kind of bond's median. The formation energy is from the elements' crystals and molecules, whose runs had their own cutoff and k-meshes, with no correction. The electrons' responses are plain r²SCAN's. The spectrum is of independent electrons on a finer mesh, with the empty bands raised by HSE06's shift. Tauc's line is fitted where α is 30,000 to 200,000 per cm, and no gap is given where it ends well below the cells' lowest transitions. The index is at 633 nm, from ε∞ in a finite field, with that spectrum's dispersion.", "check_against_measurements": {"summary": "Against measurements on dense films and bulk glasses of oxides and oxynitrides, this method's mean error, and its root-mean-square error in a change, were: density 1% low and 5% (45 cases); Young's modulus 18% low and 21% (29 cases); index 1% high and 3% (34 cases); dielectric constant κ 3% low and 37% (76 cases); Tauc gap 13% low and 23% (31 cases, and 1 with no value). Over amorphous materials of all sorts, they were 1% high and 2% for 50 bond lengths, and 1% high and 13% for 53 coordination numbers. No formation energy or thermal conductivity was compared.", "properties": {"density": {"bar": "met", "least_change_taken_as_resolved": "12%"}, "Young's modulus": {"bar": "missed, with an error in a change of 21% (23% among films), against a bar of 11% and 64% for predicting no change", "least_change_taken_as_resolved": "26%"}, "refractive index": {"bar": "missed, with an error in a change of 4.1% among films, against a bar of 3.5% and 19% for predicting no change", "least_change_taken_as_resolved": "7%"}, "dielectric constant κ": {"bar": "missed, with an error in a change of 37% (45% among films), against a bar of 15% and 90% for predicting no change", "least_change_taken_as_resolved": "57%"}, "Tauc gap": {"bar": "missed, with an error in a change of 23%, against a bar of 9% and 39% for predicting no change", "least_change_taken_as_resolved": "26%"}, "mean bond length": {"bar": "missed, with an error in a change of 2.7% among films, against a bar of 2% and 22% for predicting no change", "least_change_taken_as_resolved": "4%"}, "mean coordination number": {"bar": "missed, with an error in a change of 13% (15% among films), against a bar of 10% and 69% for predicting no change", "least_change_taken_as_resolved": "17%"}}}, "atoms_in_the_cell": {"Ge": 10, "O": 68, "Si": 20, "Zr": 4}, "density_g_per_cm3": 3.142, "youngs_modulus_gpa": 65.46, "mean_coordination": 4.176, "mean_bond_length_angstrom": 1.718, "formation_energy_ev_per_atom": -2.664, "static_dielectric_constant": 5.991, "refractive_index": 1.612, "tauc_gap_ev": 5.914, "bulk_modulus_gpa": 44.231, "shear_modulus_gpa": 26.114, "electronic_dielectric_constant": 2.556, "hse06_gap_between_levels_at_gamma_ev": 5.708, "failures": [], "structure_from_the_learned_potential": {"cubic_cell_side_angstrom": 11.371, "positions_angstrom": {"Ge": [[11.033, 9.449, 4.027], [8.791, 2.131, 3.374], [2.674, 6.192, 6.705], [4.128, 8.356, 4.881], [1.474, 5.03, 1.35], [8.681, 9.284, 10.6], [4.094, 1.554, 10.857], [6.693, 8.353, 1.464], [3.411, 8.686, 1.931], [2.594, 2.446, 8.683]], "O": [[10.76, 3.649, 7.137], [2.696, 4.886, 2.598], [11.009, 10.726, 8.135], [5.433, 0.768, 3.908], [8.673, 8.577, 8.982], [3.925, 5.037, 6.411], [5.231, 5.409, 3.295], [3.355, 7.759, 6.296], [7.008, 10.106, 4.572], [4.54, 2.943, 2.86], [3.242, 0.956, 9.428], [1.238, 5.831, 5.774], [7.171, 0.861, 8.726], [6.155, 0.426, 6.352], [7.149, 2.729, 3.343], [8.268, 2.742, 6.906], [8.006, 5.301, 7.201], [4.681, 4.531, 0.861], [1.535, 3.92, 8.719], [4.598, 5.849, 10.026], [9.345, 9.211, 3.567], [9.933, 6.181, 5.605], [8.039, 7.793, 6.536], [0.845, 1.665, 8.646], [7.493, 5.826, 4.723], [3.701, 8.94, 9.957], [0.891, 1.601, 2.722], [6.288, 7.408, 8.515], [5.785, 1.249, 10.986], [7.318, 9.86, 2.033], [10.072, 10.367, 10.686], [0.642, 10.119, 2.779], [8.72, 0.386, 3.44], [4.422, 10.048, 5.162], [0.262, 7.906, 4.578], [8.331, 1.9, 10.881], [7.791, 3.845, 9.301], [2.351, 5.244, 11.218], [4.94, 8.109, 1.176], [2.318, 8.116, 0.674], [7.507, 10.643, 10.764], [3.438, 10.385, 2.061], [10.958, 10.319, 5.53], [3.818, 3.265, 10.103], [3.127, 1.441, 0.866], [10.336, 3.086, 9.668], [9.095, 4.598, 0.017], [1.72, 10.467, 11.055], [11.126, 6.285, 9.653], [0.239, 6.234, 1.437], [7.177, 7.004, 2.439], [6.636, 9.764, 7.809], [9.382, 8.009, 0.273], [10.493, 1.289, 6.422], [9.611, 2.992, 4.668], [0.02, 7.58, 7.303], [3.152, 7.94, 3.478], [0.505, 3.631, 1.019], [6.976, 8.187, 11.114], [8.679, 10.953, 6.869], [2.167, 6.504, 8.352], [5.685, 7.657, 4.558], [3.503, 2.561, 7.197], [1.079, 8.503, 9.627], [5.306, 3.052, 5.288], [0.182, 1.118, 0.366], [9.757, 2.458, 1.974], [5.859, 3.752, 7.663]], "Si": [[8.126, 10.251, 3.415], [0.097, 3.161, 8.521], [9.762, 2.69, 6.251], [8.376, 6.297, 6.001], [8.881, 3.362, 10.378], [3.836, 4.74, 10.872], [5.647, 2.363, 3.872], [10.298, 11.097, 6.755], [0.724, 7.185, 8.716], [4.626, 3.589, 6.637], [7.204, 11.238, 7.451], [2.248, 8.971, 10.649], [6.374, 6.446, 3.751], [7.228, 0.805, 10.356], [11.368, 6.901, 5.807], [7.452, 8.367, 7.933], [7.458, 3.89, 7.739], [4.262, 4.457, 2.423], [5.728, 10.995, 5.005], [11.32, 2.228, 1.573]], "Zr": [[5.22, 7.681, 10.108], [0.168, 11.309, 9.958], [1.751, 0.096, 1.689], [10.212, 6.266, 0.033]]}}, "structure_relaxed_by_dft": {"cubic_cell_side_angstrom": 11.314, "positions_angstrom": {"Ge": [[10.982, 9.349, 3.956], [8.749, 2.126, 3.335], [2.675, 6.156, 6.725], [4.147, 8.312, 4.89], [1.452, 5.03, 1.319], [8.667, 9.311, 10.508], [4.003, 1.515, 10.801], [6.67, 8.29, 1.421], [3.401, 8.611, 1.952], [2.512, 2.462, 8.64]], "O": [[10.638, 3.7, 7.142], [2.679, 4.891, 2.564], [11.188, 10.644, 7.982], [5.421, 0.742, 3.89], [8.662, 8.501, 8.932], [3.918, 4.996, 6.434], [5.212, 5.377, 3.247], [3.396, 7.705, 6.318], [7.032, 10.06, 4.596], [4.493, 2.914, 2.83], [3.049, 0.924, 9.419], [1.252, 5.77, 5.781], [7.233, 0.868, 8.711], [6.212, 0.474, 6.331], [7.103, 2.716, 3.302], [8.221, 2.695, 6.901], [7.92, 5.253, 7.159], [4.649, 4.48, 0.815], [1.494, 3.967, 8.675], [4.588, 5.763, 9.887], [9.297, 9.124, 3.489], [9.894, 6.069, 5.571], [8.045, 7.743, 6.466], [0.741, 1.736, 8.636], [7.461, 5.76, 4.673], [3.67, 8.862, 9.913], [0.849, 1.562, 2.72], [6.257, 7.369, 8.399], [5.694, 1.217, 10.868], [7.218, 9.811, 2.043], [10.007, 10.456, 10.438], [0.659, 9.966, 2.696], [8.7, 0.377, 3.387], [4.449, 9.998, 5.215], [0.254, 7.829, 4.567], [8.224, 1.95, 10.915], [7.703, 3.861, 9.293], [2.33, 5.262, 11.131], [4.914, 8.019, 1.175], [2.298, 8.015, 0.709], [7.452, 10.603, 10.773], [3.452, 10.316, 2.075], [10.933, 10.334, 5.379], [3.728, 3.218, 10.028], [3.097, 1.456, 0.907], [10.236, 3.194, 9.709], [8.939, 4.665, 0.105], [1.74, 10.38, 11.054], [11.02, 6.241, 9.643], [0.196, 6.216, 1.45], [7.192, 6.935, 2.377], [6.666, 9.737, 7.759], [9.368, 8.128, 0.324], [10.502, 1.326, 6.386], [9.537, 2.993, 4.645], [11.3, 7.515, 7.282], [3.127, 7.896, 3.516], [0.539, 3.6, 0.976], [6.945, 8.106, 11.011], [8.748, 10.9, 6.884], [2.151, 6.501, 8.363], [5.699, 7.645, 4.467], [3.435, 2.505, 7.158], [1.025, 8.459, 9.628], [5.254, 3.024, 5.252], [0.21, 1.097, 0.341], [9.712, 2.479, 1.936], [5.804, 3.638, 7.656]], "Si": [[8.091, 10.188, 3.385], [0.024, 3.25, 8.539], [9.711, 2.699, 6.229], [8.337, 6.226, 5.954], [8.768, 3.414, 10.409], [3.798, 4.71, 10.776], [5.605, 2.341, 3.837], [10.359, 11.06, 6.678], [0.683, 7.143, 8.705], [4.58, 3.527, 6.615], [7.261, 11.208, 7.424], [2.23, 8.878, 10.635], [6.37, 6.4, 3.689], [7.187, 0.822, 10.337], [11.308, 6.819, 5.791], [7.451, 8.318, 7.861], [7.394, 3.843, 7.726], [4.235, 4.43, 2.382], [5.745, 10.948, 5.016], [11.27, 2.207, 1.536]], "Zr": [[5.201, 7.603, 10.003], [0.296, 11.262, 9.83], [1.747, 0.069, 1.699], [10.089, 6.312, 0.083]]}}, "run_times": ["melt and quench on the learned potential PET-MAD-S 1.6 (with VASP's single points, to correct its pressure), 6 runs (99 to 102 atoms): 6,222 to 9,778 s each on 4 vCPUs (Intel Xeon).", "r²SCAN+rVV10 relaxation in VASP, 6 runs (99 to 102 atoms): 597 to 1,564 s each on 16 vCPUs (AMD EPYC, Intel Xeon).", "r²SCAN response to a field in VASP, 4 runs (99 to 102 atoms): 1,036 to 3,327 s each on 16 vCPUs (AMD EPYC, Intel Xeon).", "r²SCAN response to a field in VASP (again, by damped steps, as the Born charges had missed their sum rule), 2 runs (99 atoms): 2,023 to 2,431 s each on 16 vCPUs (AMD EPYC).", "r²SCAN+rVV10 force constants in VASP, 4 runs (99 to 102 atoms): 1,249 to 1,879 s each on 16 vCPUs (AMD EPYC).", "r²SCAN+rVV10 elastic constants in VASP, 5 runs (99 to 102 atoms): 1,702 to 2,942 s each on 16 vCPUs (AMD EPYC, Intel Xeon).", "HSE06 levels in VASP, 4 runs (99 to 102 atoms): 169 to 314 s each on 16 vCPUs (AMD EPYC, Intel Xeon).", "r²SCAN optical spectrum in VASP, 4 runs (99 to 102 atoms): 499 to 917 s each on 16 vCPUs (AMD EPYC, Intel Xeon).", "r²SCAN+rVV10 elastic constants in VASP, with no result: 3,984 s on 16 vCPUs (AMD EPYC)."]}